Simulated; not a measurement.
{"material": "amorphous SiO₂/largely crystalline HfO₂ with an oxide layer of 50% La and 50% Sm", "family": "dipole layers between amorphous silica and largely crystalline hafnia", "design": {"dopant": "La", "codopant": "Sm", "share": 50}, "added_cations_1e14_per_cm2": {"La": 3.63, "Sm": 3.63}, "method": "Learned potentials made this structure. NEP89 quenched the two films, and PET-MAD relaxed them, and then, with every mass set to 25 u, melted the middle of the stack at 5000 K, held it at 3200 K for 4.5 ps, cooled it to 1400 K in 9 ps and then to 100 K, and relaxed it. r²SCAN in our DFT code at 500 eV (PAW, Γ point, dipole correction) then relaxed it for up to 12 steps, towards 0.12 eV/Å. Atoms tagged 0 stayed where the potentials put them, and those tagged 2 moved as one body. The undoped stacks' and crystalline oxides' values were calculated beforehand in our DFT code, with the same PAW files. A threshold shift is the vacuum step of a blank, which is the same stack with a layer of HfO₂, less this stack's. The learned potential is poor for open 4f shells, so it melted Y in place of Sm, and only the DFT relaxation tells the two apart. There Sm is trivalent, with its 4f electrons held in the core, so their levels are left out of the gap.", "check_against_measurements": "This method missed its check: for six elements, differences between mean shifts were 0.32 V off, where 0.25 was allowed and predicting no change gives 0.44. That supports a large change's direction, and not its size. The other quantities are unchecked. No measured shift was compared for Sm.", "limits": "There is no silicon channel, gate metal or fixed charge, and the layer was put at the interface by hand. The potentials have no explicit long-range electrostatics. PET-MAD's energies favour large dipoles more than r²SCAN's do, so it probably exaggerates differences between layers. The slab's free faces can set its gap. The melt's height is fixed by an assumed volume for each oxide, which the added thickness mostly repeats.", "note": "This is one small glass. Its step scatters from glass to glass by 0.6 to 1.2 V, depending on the layer, so only the mean of many is a prediction. A state's shares are as our DFT code divides it among the atoms, and another division would give other shares.", "caution": "Some of these results are doubtful; see the notes after them.", "zero_of_the_shifts": "The blank only adds HfO₂ to HfO₂, which should shift nothing, yet its vacuum step lies 0.26 ± 0.05 V from that of the stack with no layer, for an unknown cause. So the zero of these shifts is unsure by about that much, and those from the blank were mostly more negative than the measured ones.", "threshold_shift_of_all_cells_V": {"mean": -0.546, "standard_error": 0.072, "cells": 128, "mean_from_the_stack_with_no_layer": -0.282}, "r2SCAN": {"vacuum_step_hafnia_less_silica_eV": -0.7, "slab_gap_eV": 3.985, "highest_filled_state_shares": {"O": 0.95, "Si": 0.0, "Hf": 0.04, "La": 0.01, "Sm": 0.01}, "lowest_empty_state_shares": {"O": 0.59, "Si": 0.06, "Hf": 0.04, "La": 0.25, "Sm": 0.05}, "threshold_shift_V": -0.097, "largest_force_left_eV_per_angstrom": 1.032, "dopants": {"La": {"effective_coordination_number": 5.14, "oxygen_bond_angstrom": 2.377, "share_of_its_oxygens_on_Si": 0.21, "share_of_its_oxygens_on_Hf": 0.79}, "Sm": {"effective_coordination_number": 5.94, "oxygen_bond_angstrom": 2.344, "share_of_its_oxygens_on_Si": 0.19, "share_of_its_oxygens_on_Hf": 0.71}}, "Si_O_Si_bridges": 45, "oxygens_on_one_Si": 6, "O_O_bonds": 0}, "structure_from_the_learned_potentials": {"cell_angstrom": [10.5, 10.5, 29.0], "elements": "O Si O O Si O O O Si O O O Si Si O O Si O O Si Si Si O O O O O O O Si Si O O Si O Si Si O Si O O O O O O O Si O O Si O Si O Si O Si O O O Si O O O Si O O Si Si O O O O O O Hf O O Hf O Hf O Hf O O Hf O O O O O O Hf O O Hf Hf O O Hf O Hf O O O O O O Hf Hf Hf O Hf O Hf Hf O Hf O O O O Hf O O O Hf Hf O O Hf O O O Hf O O Hf O O O Hf O O O La O O Sm O O O O O O La Sm O Sm La O La O Sm O", "tags": "11101001111001111000000001101101110011010000100011111010011010010000101122212222121121212211212111112211211111222112112211221221122212111222122111111111111111111111", "positions_angstrom": [[0.701, 7.18, 12.212], [10.424, 10.471, 11.084], [5.954, 6.124, 8.953], [5.727, 4.44, 7.13], [4.052, 6.835, 12.63], [9.86, 3.636, 5.73], [4.069, 10.345, 7.469], [7.398, 7.959, 10.2], [1.827, 4.706, 11.499], [6.912, 3.853, 9.521], [5.587, 7.268, 12.022], [3.89, 1.062, 5.127], [5.192, 7.603, 5.915], [5.973, 0.959, 10.695], [1.078, 5.228, 10.133], [3.244, 5.796, 8.949], [1.693, 6.293, 9.093], [2.062, 2.992, 5.479], [9.553, 6.292, 5.888], [6.739, 4.906, 8.288], [4.602, 10.347, 5.924], [10.162, 10.208, 6.356], [0.714, 2.523, 7.667], [4.682, 3.587, 5.042], [3.867, 2.398, 7.385], [9.967, 0.491, 12.534], [2.634, 3.379, 11.021], [0.279, 1.008, 5.559], [8.941, 2.354, 8.945], [8.488, 8.663, 9.214], [3.622, 2.554, 5.766], [1.767, 7.734, 9.847], [4.838, 1.807, 11.536], [5.914, 8.302, 10.77], [6.201, 0.14, 6.091], [4.479, 6.776, 8.758], [1.714, 8.111, 11.455], [0.407, 1.221, 10.143], [4.22, 1.172, 8.411], [3.173, 1.181, 9.673], [7.399, 4.626, 5.154], [4.439, 8.884, 5.217], [8.222, 4.952, 7.602], [5.248, 6.187, 5.12], [5.674, 1.169, 9.11], [1.017, 6.368, 7.596], [5.783, 4.693, 5.538], [9.318, 7.638, 8.224], [3.161, 8.146, 12.256], [9.468, 4.295, 12.687], [2.589, 1.298, 12.512], [3.2, 1.891, 11.15], [0.64, 4.384, 12.57], [8.778, 4.847, 6.055], [5.916, 9.899, 11.166], [7.301, 9.563, 6.594], [8.658, 9.953, 5.815], [8.312, 8.446, 14.133], [1.292, 9.682, 11.495], [10.303, 7.266, 6.98], [7.398, 1.653, 10.982], [10.142, 0.188, 7.91], [4.367, 7.405, 7.285], [8.067, 2.929, 10.183], [7.586, 9.566, 8.197], [0.325, 8.695, 6.326], [10.347, 1.604, 8.678], [0.586, 2.57, 6.051], [8.952, 3.724, 11.25], [6.732, 8.081, 6.192], [9.418, 9.514, 10.24], [4.654, 8.047, 9.771], [8.749, 9.497, 21.943], [5.249, 6.774, 22.142], [1.75, 8.249, 23.528], [7.014, 0.176, 20.273], [3.491, 1.853, 23.952], [10.496, 0.412, 22.422], [5.242, 4.245, 21.946], [10.496, 5.661, 22.429], [3.114, 5.611, 12.036], [5.251, 8.248, 23.533], [3.506, 0.33, 20.282], [4.981, 2.838, 18.603], [6.997, 0.41, 22.429], [1.507, 8.024, 18.549], [6.995, 1.85, 23.957], [10.223, 2.972, 19.576], [10.499, 9.544, 23.895], [1.747, 6.774, 22.14], [8.321, 5.076, 18.056], [8.73, 4.266, 19.872], [1.746, 1.525, 22.136], [3.84, 2.594, 16.141], [8.743, 2.997, 23.533], [1.896, 9.612, 19.703], [3.691, 8.281, 19.876], [5.186, 5.715, 18.422], [8.522, 4.031, 15.69], [3.436, 5.15, 20.263], [1.744, 2.996, 23.529], [7.002, 9.544, 23.905], [1.648, 5.384, 18.297], [7.151, 3.041, 19.87], [3.499, 7.104, 23.952], [0.267, 1.264, 15.226], [3.567, 7.215, 16.901], [5.431, 4.293, 19.856], [3.604, 1.59, 17.814], [3.143, 6.721, 18.733], [10.496, 1.849, 23.953], [3.497, 5.661, 22.427], [8.748, 6.775, 22.141], [1.295, 0.344, 13.86], [1.468, 4.104, 19.831], [8.746, 1.527, 22.14], [10.319, 6.079, 17.334], [9.05, 7.63, 18.44], [3.501, 9.546, 23.904], [0.0, 7.102, 23.956], [2.162, 2.625, 18.702], [8.679, 9.348, 19.588], [5.254, 9.495, 21.947], [5.247, 1.523, 22.143], [7.021, 5.59, 20.307], [8.75, 8.248, 23.53], [6.996, 5.66, 22.43], [10.428, 5.446, 20.331], [6.607, 4.565, 15.179], [3.496, 0.411, 22.426], [6.987, 4.292, 23.907], [1.753, 9.496, 21.942], [8.709, 0.107, 18.126], [5.243, 2.998, 23.532], [8.182, 2.334, 16.695], [0.022, 10.223, 20.174], [5.227, 9.626, 19.82], [8.738, 4.247, 21.949], [7.001, 7.1, 23.958], [1.744, 4.245, 21.946], [7.118, 6.742, 18.178], [10.489, 4.292, 23.903], [3.492, 4.296, 23.904], [6.426, 0.598, 14.525], [0.046, 1.809, 17.479], [8.77, 5.706, 13.055], [2.089, 0.051, 17.86], [2.12, 8.765, 16.298], [6.717, 8.332, 19.356], [5.147, 0.186, 18.086], [4.537, 6.483, 14.114], [9.101, 3.286, 13.917], [2.958, 10.448, 14.976], [6.408, 7.025, 16.412], [4.559, 1.457, 14.221], [6.964, 1.516, 18.327], [0.652, 9.148, 14.563], [10.177, 7.236, 14.115], [8.529, 0.208, 14.483], [0.901, 6.95, 15.982], [4.606, 5.17, 16.088], [10.342, 4.103, 16.742], [7.019, 6.732, 14.316], [8.956, 6.083, 15.728]]}, "structure_after_r2SCAN": {"cell_angstrom": [10.5, 10.5, 29.0], "elements": "O Si O O Si O O O Si O O O Si Si O O Si O O Si Si Si O O O O O O O Si Si O O Si O Si Si O Si O O O O O O O Si O O Si O Si O Si O Si O O O Si O O O Si O O Si Si O O O O O O Hf O O Hf O Hf O Hf O O Hf O O O O O O Hf O O Hf Hf O O Hf O Hf O O O O O O Hf Hf Hf O Hf O Hf Hf O Hf O O O O Hf O O O Hf Hf O O Hf O O O Hf O O Hf O O O Hf O O O La O O Sm O O O O O O La Sm O Sm La O La O Sm O", "tags": "11101001111001111000000001101101110011010000100011111010011010010000101122212222121121212211212111112211211111222112112211221221122212111222122111111111111111111111", "positions_angstrom": [[0.708, 7.091, 11.964], [10.422, 10.464, 11.053], [5.959, 6.126, 8.952], [5.727, 4.44, 7.13], [4.007, 6.83, 12.53], [9.86, 3.636, 5.73], [4.069, 10.345, 7.469], [7.402, 7.947, 10.188], [1.804, 4.685, 11.444], [6.904, 3.835, 9.509], [5.56, 7.228, 11.947], [3.89, 1.062, 5.127], [5.192, 7.603, 5.915], [5.962, 0.942, 10.667], [1.092, 5.164, 10.051], [3.273, 5.758, 8.922], [1.72, 6.259, 9.054], [2.062, 2.992, 5.479], [9.553, 6.292, 5.888], [6.739, 4.906, 8.288], [4.602, 10.347, 5.924], [10.162, 10.208, 6.356], [0.714, 2.523, 7.667], [4.682, 3.587, 5.042], [3.867, 2.398, 7.385], [9.986, 0.437, 12.52], [2.618, 3.333, 11.034], [0.279, 1.008, 5.559], [8.89, 2.288, 8.86], [8.488, 8.659, 9.204], [3.622, 2.554, 5.766], [1.832, 7.728, 9.726], [4.824, 1.775, 11.519], [5.916, 8.29, 10.736], [6.201, 0.14, 6.091], [4.479, 6.776, 8.758], [1.718, 8.108, 11.324], [0.383, 1.253, 10.15], [4.22, 1.172, 8.411], [3.17, 1.16, 9.666], [7.399, 4.626, 5.154], [4.439, 8.884, 5.217], [8.222, 4.952, 7.602], [5.248, 6.187, 5.12], [5.682, 1.16, 9.087], [1.017, 6.368, 7.596], [5.783, 4.693, 5.538], [9.318, 7.638, 8.224], [3.162, 8.15, 12.121], [9.454, 4.211, 12.577], [2.584, 1.217, 12.512], [3.174, 1.844, 11.154], [0.628, 4.376, 12.536], [8.778, 4.847, 6.055], [5.93, 9.888, 11.166], [7.301, 9.563, 6.594], [8.658, 9.953, 5.815], [8.299, 8.437, 14.064], [1.303, 9.671, 11.343], [10.303, 7.266, 6.98], [7.38, 1.642, 10.968], [10.142, 0.188, 7.91], [4.367, 7.405, 7.285], [8.065, 2.881, 10.116], [7.586, 9.566, 8.197], [0.325, 8.695, 6.326], [10.347, 1.604, 8.678], [0.586, 2.57, 6.051], [9.05, 3.613, 11.124], [6.732, 8.081, 6.192], [9.388, 9.531, 10.225], [4.661, 8.076, 9.728], [8.394, 9.187, 21.701], [4.895, 6.464, 21.9], [1.396, 7.939, 23.286], [6.632, -0.09, 19.991], [3.137, 1.543, 23.71], [10.142, 0.102, 22.18], [4.888, 3.935, 21.704], [10.142, 5.351, 22.187], [3.096, 5.594, 11.94], [4.897, 7.938, 23.291], [3.133, 0.012, 20.096], [4.516, 2.367, 18.474], [6.643, 0.1, 22.187], [1.231, 7.69, 18.413], [6.641, 1.54, 23.715], [9.931, 2.647, 19.488], [10.145, 9.234, 23.653], [1.393, 6.464, 21.898], [8.071, 4.814, 17.829], [8.408, 3.925, 19.63], [1.392, 1.215, 21.894], [3.762, 2.654, 15.928], [8.389, 2.687, 23.291], [1.538, 9.293, 19.54], [3.378, 7.974, 19.729], [4.91, 5.302, 18.226], [8.414, 3.86, 15.592], [3.116, 4.812, 20.056], [1.389, 2.686, 23.287], [6.648, 9.234, 23.663], [1.416, 5.138, 18.108], [6.839, 2.725, 19.398], [3.145, 6.794, 23.71], [-0.058, 0.822, 15.229], [3.416, 6.933, 16.817], [5.108, 3.848, 19.612], [3.183, 1.309, 17.375], [2.908, 6.4, 18.61], [10.142, 1.539, 23.711], [3.143, 5.351, 22.185], [8.394, 6.465, 21.899], [1.255, 0.293, 13.856], [1.164, 3.805, 19.572], [8.392, 1.217, 21.898], [10.109, 5.916, 17.259], [8.733, 7.346, 18.346], [3.147, 9.236, 23.662], [-0.354, 6.792, 23.714], [1.805, 2.382, 18.326], [8.286, 9.086, 19.388], [4.9, 9.185, 21.705], [4.893, 1.213, 21.901], [6.703, 5.229, 20.078], [8.396, 7.938, 23.288], [6.642, 5.35, 22.188], [10.102, 5.151, 20.044], [6.468, 4.299, 14.987], [3.142, 0.101, 22.184], [6.633, 3.982, 23.665], [1.399, 9.186, 21.7], [8.332, -0.282, 17.814], [4.889, 2.688, 23.29], [8.102, 2.067, 16.423], [-0.353, 9.972, 19.929], [4.852, 9.371, 19.581], [8.384, 3.937, 21.707], [6.647, 6.79, 23.716], [1.39, 3.935, 21.704], [6.823, 6.424, 18.109], [10.135, 3.982, 23.661], [3.138, 3.986, 23.662], [6.18, 0.457, 15.171], [-0.316, 1.394, 17.501], [8.7, 5.608, 12.829], [1.67, -0.198, 17.75], [2.094, 8.595, 16.218], [6.357, 8.047, 19.184], [4.581, -0.217, 17.782], [4.421, 6.509, 14.027], [9.072, 3.207, 13.795], [2.816, 10.803, 15.269], [6.209, 6.752, 16.322], [4.577, 1.476, 14.189], [6.528, 1.122, 17.756], [1.116, 8.885, 14.128], [10.149, 7.122, 13.938], [8.338, 0.173, 14.42], [0.68, 6.856, 15.921], [4.431, 5.002, 15.881], [10.144, 3.918, 16.697], [6.941, 6.609, 14.21], [8.807, 5.904, 15.549]]}, "notes_on_the_results": {"known_limit": "Where our DFT code holds a lanthanide's 4f shell in the core, it uses pslibrary's PAW files with an added f projector. That projector was set by agreement with VASP, so a repeat in VASP isn't wholly independent. "}, "run_times": ["melt and quench of 2 cells with the learned potential PET-MAD, 64 runs (164 atoms): 2,513 to 6,662 s each on 4 vCPUs (AMD EPYC, Intel Xeon).", "r²SCAN relaxation in our DFT code, 128 runs (164 atoms): 166 to 1,082 s each on 16 vCPUs (AMD EPYC, Intel Xeon).", "HSE06 single point in our DFT code, 4 runs (164 atoms): 564 to 1,004 s each on 16 vCPUs (AMD EPYC, Intel Xeon)."]}